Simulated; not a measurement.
{"formula": "Cs3SrIn3I8", "space_group": "R-3m", "property": "electric field gradients and quadrupole couplings", "method": {"name": "r²SCAN+rVV10", "program": "dft", "known_error": "In our tests on 74 crystals, 83 quadrupole couplings of various elements lay typically 10% from the measured ones, and within 25% four times in five, though small ones can be far off."}, "notes": ["The gradients are for atoms at rest. Vzz is the tensor's principal value of largest size. A coupling is the size of eQVzz/h, for the isotope's tabulated quadrupole moment Q (Stone, IAEA, INDC(NDS)-0833, 2021). A site's number counts its element's sites in the structure's order.", "Spin–orbit coupling is left out, which can move the gradients at and beside In and I. In our tests it moved some heavy elements' by next to nothing, and Bi's in Bi₂Se₃ by over half.", "The remaining notes are on the crystal's structure and ground state.", "The gap of a halide in r²SCAN+rVV10 is typically 25 to 35% too narrow, by our tests."], "structure": {"cell": {"a": 9.963, "c": 26.551}, "sites": [["Cs", "9d", 0.5, 0, 0.5], ["Sr", "3a", 0, 0, 0], ["In", "9e", 0.5, 0, 0], ["I", "6c", 0, 0, 0.2593], ["I", "18h", 0.1577, 0.8423, 0.0699]], "relaxed_in": "r²SCAN+rVV10", "starting_structure": "a calculated one from the Alexandria database"}, "values": {"sites": {"Cs": {"Vzz_1e21_V_per_m2": -5.15, "asymmetry": 0.03, "isotope": "133Cs", "quadrupole_coupling_size_MHz": 0.428, "highest_NQR_line_MHz": 0.092}, "Sr": {"Vzz_1e21_V_per_m2": 0.62, "asymmetry": 0.0, "isotope": "87Sr", "quadrupole_coupling_size_MHz": 4.57, "highest_NQR_line_MHz": 0.762}, "In": {"Vzz_1e21_V_per_m2": 1.02, "asymmetry": 0.37, "isotope": "115In", "quadrupole_coupling_size_MHz": 19.1, "highest_NQR_line_MHz": 3.15}, "I1": {"Vzz_1e21_V_per_m2": 2.21, "asymmetry": 0.0, "Vzz_axis": "along c", "isotope": "127I", "quadrupole_coupling_size_MHz": 36.8, "highest_NQR_line_MHz": 11.0}, "I2": {"Vzz_1e21_V_per_m2": 2.29, "asymmetry": 0.56, "Vzz_axis": "at 69° to its shortest bond (to Sr)", "isotope": "127I", "quadrupole_coupling_size_MHz": 38.1, "highest_NQR_line_MHz": 10.8}}}, "ground_state": {"method": "r²SCAN+rVV10", "program": "dft", "energy_above_hull_meV_per_atom": 70, "magnetic_order": "none"}, "notes_on_the_results": {"notes": ["By Löwdin's projections, I1's p orbital along the axis of Vzz holds 1.75 electrons, and the two across it 1.77 each on average; I2's p orbital along the axis of Vzz holds 1.76 electrons, and the two across it 1.79 each on average. These counts move charge from anions to cations, so they compare only between sites with like neighbours, and to about 0.03 electron. In our tests an imbalance of under 0.2 electron followed the gradient poorly."]}, "run_times": {"this_property": ["r²SCAN+rVV10 single point with electric field gradients (15 atoms, 4×4×4 k-mesh): 51 s on 4 vCPUs (Intel Xeon).", "r²SCAN+rVV10 single point (15 atoms, 4×4×4 k-mesh): 86 s on 4 vCPUs (Intel Xeon).", "Together these used 9.1 vCPU-minutes."]}}